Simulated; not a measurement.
{"formula": "FeRh6Al", "space_group": "C2/m", "property": "altermagnetism and spin splitting", "method": {"name": "r²SCAN", "program": "dft", "known_error": "Its classing of a given order agreed with a second analysis for all 137 antiferromagnets in our tests, so it is as sure as the calculated order and structure."}, "notes": ["The remaining notes are on the crystal's structure and ground state.", "r²SCAN puts the magnetic metals Cr, Fe and Co too low in energy beside many of their compounds, so one that has been made can seem unstable, most of all where that element is among its competing phases.", "r²SCAN can give a metal moments that are too large, or that the real one lacks, and can choose the wrong order."], "values": {"is_altermagnet": false, "largest_spin_moment_within_a_sphere_μB": 3.35}, "structure": {"cell": {"a": 8.404, "b": 3.809, "c": 7.61, "beta": 116.99}, "sites": [["Fe", "2a", 0, 0, 0], ["Rh", "4i", 0.2488, 0, 0.8749], ["Rh", "4i", 0.2504, 0, 0.3744], ["Rh", "4i", 0.4991, 0, 0.7526], ["Al", "2c", 0, 0, 0.5]], "relaxed_in": "r²SCAN", "starting_structure": "a calculated one from the Alexandria database"}, "ground_state": {"method": "r²SCAN", "program": "dft", "energy_above_hull_meV_per_atom": 60, "magnetic_order": "antiferromagnetic"}, "notes_on_the_results": {"notes": ["In the calculated order, spins are parallel out to 4.61 Å, and opposed in half of the Fe–Fe pairs at 7.09 Å and in half at 7.61 Å. The real crystal's pattern can be another.", "It isn't an altermagnet, since a translation takes one spin's atoms to the other's, which makes the two spins' bands the same at every k-point. None of the orders that were searched is one."]}}